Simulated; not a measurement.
{"formula": "ScIn2AlO6", "space_group": "R3", "property": "spontaneous polarisation and its reversal", "method": {"name": "r²SCAN, by the Berry phase along a path from a relaxed non-polar structure, at 0 K", "program": "The DFT code, with our own scripts for that structure, the path, the branch and the barrier", "known_error": "In our tests on 22 ferroelectric phases, the polarisation at 0 K was typically 28% from the one measured at finite temperature and usually too high, by half or more in all five with barriers under 5 meV per atom. At worst it was 6.6 times the measured one in SrBi₂Ta₂O₉ and 3.5 times in Sn₂P₂S₆, or 1.9 and 2.3 times other published values, which we took up only after seeing those misses. No measurement tests the barrier or the field."}, "notes": ["The polarisation is the change from the reference, a non-polar structure halfway to the reversed crystal, on the one branch that the Berry phase follows over 6 points of a path from there to the crystal, which are interpolated and not relaxed. It is the charge that this route carries, and one that moves other atoms, or turns whole molecules, can give another size or the opposite sign.", "The reference was relaxed with its symmetry held, and is given with its own axes, origin and order of sites.", "The shifts of the crystal's sites run from the reference to the crystal, and are measured from the mean of the O atoms.", "The ideal field comes from the path's steepest slope of the energy against the polarisation, with the whole crystal turning over at once. Real crystals switch at far lower fields, by moving the walls between domains, if they don't break down first.", "Of five far references that were found, DFT was given only the two that a learned potential, PET-OMat, chose after relaxing each itself. No value here is the potential's.", "References were sought only in the crystal's primitive cell. An antipolar order that needs a larger cell wasn't tried, and could lie far lower, even below the crystal.", "The remaining notes are on the crystal's structure and ground state.", "The gap in r²SCAN is typically 20 to 30% too narrow, by our tests."], "caution": "Some of these results are doubtful; see the notes after them.", "values": {"spontaneous_polarisation_μC_per_cm2": 83.8, "switching_barrier_upper_bound_meV_per_atom": 90.0, "polar_well_depth_upper_bound_meV_per_atom": 54.2, "ideal_switching_field_upper_bound_MV_per_cm": 51.3, "its_components_along_the_axes_μC_per_cm2": {"c": -83.8}, "quanta_between_branches_μC_per_cm2": {"c": 200}, "shifts_along_the_polarisation_Å": {"Sc": 0.25, "In1": 0.22, "In2": 1.19, "Al": 0.17, "O1": -0.08, "O2": 0.08}, "reference_band_gap_eV": 3.11, "reference_energy_above_the_crystal_meV_per_atom": 54.2, "reference_structure": {"space_group": "R-3", "cell": {"a": 5.277, "c": 14.282}, "sites": [["Sc", "3a", 0, 0, 0], ["In", "6c", 0, 0, 0.2126], ["Al", "3b", 0, 0, 0.5], ["O", "18f", 0.0025, 0.3888, 0.2406]]}}, "structure": {"cell": {"a": 5.272, "c": 13.995}, "sites": [["Sc", "3a", 0, 0, 0], ["In", "3a", 0, 0, 0.2148], ["In", "3a", 0, 0, 0.7201], ["Al", "3a", 0, 0, 0.5057], ["O", "9b", 0.0264, 0.7275, 0.5977], ["O", "9b", 0.0462, 0.3337, 0.1044]], "relaxed_in": "r²SCAN", "starting_structure": "a calculated one from the Alexandria database"}, "ground_state": {"method": "r²SCAN", "program": "dft", "energy_above_hull_meV_per_atom": 64, "magnetic_order": "none"}, "notes_on_the_results": {"notes": ["The path has a hump, 50% of the way from the crystal to the reference. It may be far smaller or absent on a better path, and another route could be easier. Without the hump, the barrier would be the reference's own height.", "The path has a gap at every point that was calculated.", "Another reference, in space group R32, lies 231 meV per atom above the crystal. Its unrelaxed path's barrier is 231 meV per atom. By that route the polarisation would be 116 μC/cm² along +c, since other atoms end in other places, and so more or less charge is carried across the crystal.", "The search went on to far references, which take a large shear, or a shift of over 1.2 Å for some atom or 0.56 Å as a root mean square. Their paths' values are printed only for comparison, since a real crystal may well not switch by so long a route.", "A far one, in space group C2/m, lies 323 meV per atom above the crystal. Its unrelaxed path's barrier is 441 meV per atom, and it carries 116 μC/cm².", "A far one, in space group R-3m, lies 501 meV per atom above the crystal. It gives no polarisation, since it has no gap, or one under 0.15 eV, in r²SCAN (whose gaps are usually too narrow)."]}, "run_times": {"this_property": ["r²SCAN relaxation, 3 runs (10 atoms): from 14 s (108 k-points, 7 steps) to 16 s (98 k-points, 8 steps) on 4 vCPUs (AMD EPYC), summing to 44 s.", "r²SCAN relaxation, 4 runs (10 atoms): from 5 s (7×7×7 k-mesh, 3 steps) to 14 s (100 k-points, 10 steps) on 16 vCPUs (AMD EPYC), summing to 44 s.", "r²SCAN single point, 3 runs (10 atoms): from 12 s (7×7×7 k-mesh) to 15 s (9×9×9 k-mesh) on 4 vCPUs (AMD EPYC), summing to 39 s.", "r²SCAN single point with band energies, 5 runs (10 atoms): from 8 s (98 k-points, bands at 18 k-points) to 13 s (108 k-points, bands at 61 k-points) on 4 vCPUs (AMD EPYC), summing to 51 s.", "r²SCAN single point with band energies (10 atoms, 100 k-points, bands at 258 k-points): 6 s on 16 vCPUs (AMD EPYC).", "r²SCAN single point with Berry-phase polarisation, 13 runs (10 atoms): from 7 s (5×5×5 k-mesh) to 14 s (7×7×7 k-mesh) on 4 vCPUs (AMD EPYC), summing to 2.0 min.", "r²SCAN single point with Berry-phase polarisation, 9 runs (10 atoms, 7×7×7 k-mesh): 7 to 12 s each on 16 vCPUs (AMD EPYC), summing to 95 s.", "The learned potential PET-OMat, screening of polarisation-switching paths (10 atoms, 5 paths): 18 s on 4 vCPUs (Intel Xeon).", "Together these used 57 vCPU-minutes."]}}